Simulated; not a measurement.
{"series": "Core levels after adsorption of the fluoromethanes on bare β-Si₃N₄(0001)", "what_changes": "the number of F", "about": "These values are gathered from the members' own records, and the series may have further members that aren't given here. A pair of members is compared in the methods that have both. The methods disagree on it if two put it in opposite orders, each by more than any stated margin, and it's otherwise too close to tell if one is within that margin. Signs are counted likewise. A percentage is null where the mean size is within the margin. Agreement between methods doesn't show that they're right.", "quantities": [{"quantity": "F 1s binding energy from the clean face's vacuum level, in eV", "methods_and_checks": ["Plane-wave PAW DFT in VASP 6.6.1, as the difference of total energies with and without a core hole, corrected on a surface for the hole's periodic images. Each functional takes the same structure, which r²SCAN+rVV10 in our DFT code relaxed, mostly from a learned potential's proposal. Each element's binding energies are tied to one measured line, so the functionals' agreement on their size shows little, and it's their changes between members that test them. The runs have a frozen core, and on our test molecules r²SCAN's 2p shifts of Al, Si, P and S were on average 6 to 7% larger than all-electron PySCF's, by up to 0.6 eV, and some metals' were off by as large a share or more. A small shift whose initial- and final-state parts nearly cancel can be off by a larger one. A member with unlike atoms of an element gives the sort that its note names. Unless the quantity names an element, that atom can be of another element from one member to the next, as the one that binds comes first. Outside metals each face has its own zero, its vacuum level, so a change of binding energy between faces includes that of their potentials, and spectra wouldn't show it as it stands. Members can differ in their site and coverage, and their own records have the known errors."], "members": [{"member": "CHF3", "note": "1s of F in CHF3, bonded to C, and to Si of the surface; its own record has a doubt; its sort is unchecked against measurements. Its energy was slow to settle, probably as electrons drifted into a level that the hole pulls down, so every functional's value may include some or all of that transfer.", "HSE06": 693.95, "PBEsol": 693.9}, {"member": "CF4", "note": "1s of F in CF4, bonded to C, and to Si of the surface; its sort is unchecked against measurements", "r²SCAN": 695.1, "HSE06": 695.08, "PBEsol": 694.96}]}, {"quantity": "shift of the named atom's line from the free molecule's, in eV", "methods_and_checks": ["Plane-wave PAW DFT in VASP 6.6.1, as the difference of total energies with and without a core hole, corrected on a surface for the hole's periodic images. Each functional takes the same structure, which r²SCAN+rVV10 in our DFT code relaxed, mostly from a learned potential's proposal. Each element's binding energies are tied to one measured line, so the functionals' agreement on their size shows little, and it's their changes between members that test them. The runs have a frozen core, and on our test molecules r²SCAN's 2p shifts of Al, Si, P and S were on average 6 to 7% larger than all-electron PySCF's, by up to 0.6 eV, and some metals' were off by as large a share or more. A small shift whose initial- and final-state parts nearly cancel can be off by a larger one. A member with unlike atoms of an element gives the sort that its note names. Unless the quantity names an element, that atom can be of another element from one member to the next, as the one that binds comes first. Outside metals each face has its own zero, its vacuum level, so a change of binding energy between faces includes that of their potentials, and spectra wouldn't show it as it stands. Members can differ in their site and coverage, and their own records have the known errors."], "members": [{"member": "CHF3", "note": "1s of F in CHF3, bonded to C, and to Si of the surface; counted from free CHF3's F bonded to C; its own record has a doubt; its sort is unchecked against measurements. Its energy was slow to settle, probably as electrons drifted into a level that the hole pulls down, so every functional's value may include some or all of that transfer.", "HSE06": -0.62, "PBEsol": -0.65}, {"member": "CF4", "note": "1s of F in CF4, bonded to C, and to Si of the surface; counted from free CF4's F bonded to C; its sort is unchecked against measurements", "r²SCAN": -0.29, "HSE06": -0.34, "PBEsol": -0.37}]}, {"quantity": "shift from the substrate's own line, of a surface atom that the species has changed, in eV", "methods_and_checks": ["Plane-wave PAW DFT in VASP 6.6.1, as the difference of total energies with and without a core hole, corrected on a surface for the hole's periodic images. Each functional takes the same structure, which r²SCAN+rVV10 in our DFT code relaxed, mostly from a learned potential's proposal. Each element's binding energies are tied to one measured line, so the functionals' agreement on their size shows little, and it's their changes between members that test them. The runs have a frozen core, and on our test molecules r²SCAN's 2p shifts of Al, Si, P and S were on average 6 to 7% larger than all-electron PySCF's, by up to 0.6 eV, and some metals' were off by as large a share or more. A small shift whose initial- and final-state parts nearly cancel can be off by a larger one. A member with unlike atoms of an element gives the sort that its note names. Unless the quantity names an element, that atom can be of another element from one member to the next, as the one that binds comes first. Outside metals each face has its own zero, its vacuum level, so a change of binding energy between faces includes that of their potentials, and spectra wouldn't show it as it stands. Members can differ in their site and coverage, and their own records have the known errors."], "members": [{"member": "CHF3", "note": "2p3/2 of surface Si bonded to 3 N, and to F of the species; its sort is unchecked against measurements", "r²SCAN": 0.73, "HSE06": 0.78, "PBEsol": 0.69}, {"member": "CF4", "note": "2p3/2 of surface Si bonded to 3 N, and to F of the species; its sort is unchecked against measurements", "r²SCAN": 0.8, "HSE06": 0.88, "PBEsol": 0.75}], "agreement": {"margin": 0.1, "all methods": {"on_each_member's_sign": {"agree": 2, "disagree": 0}, "on_each_pair's_order": {"agree": 0, "disagree": 0, "too_close_to_tell": 1}}, "HSE06 against r²SCAN": {"on_each_member's_sign": {"agree": 2, "disagree": 0}, "on_each_pair's_order": {"agree": 0, "disagree": 0, "too_close_to_tell": 1}, "mean_difference": 0.065, "mean_absolute_difference_as_percent_of_the_mean_size": 8.5, "mean_absolute_difference_in_changes_between_members_as_percent_of_their_mean_size": null}, "PBEsol against r²SCAN": {"on_each_member's_sign": {"agree": 2, "disagree": 0}, "on_each_pair's_order": {"agree": 0, "disagree": 0, "too_close_to_tell": 1}, "mean_difference": -0.045, "mean_absolute_difference_as_percent_of_the_mean_size": 5.9, "mean_absolute_difference_in_changes_between_members_as_percent_of_their_mean_size": null}}}]}